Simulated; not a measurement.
{"formula": "K2Li3FeO4", "space_group": "P2_1/c", "property": "lattice thermal conductivity", "of": {"temperature_K": 300}, "method": {"name": "the phonons' Boltzmann equation with three-phonon, four-phonon and isotope scattering but none by spins, and wave-like tunnelling between branches, on forces from r²SCAN+U", "program": "The DFT code, phono3py 4.13 and FourPhonon 1.3, with our own scripts for the force constants", "known_error": "In our test of r²SCAN near 300 K on 44 crystals that are bonded in three dimensions, it lay typically 13% above single crystals' measured values and 50% above polycrystals', and one in ten was off by a factor of 2. None of those was a metal or a magnet, or held hydrogen."}, "notes": ["The crystal is taken as perfectly ordered, and any mixing of its elements on one kind of site, as in a solid solution, would usually lower the conductivity, and greatly if their masses differ widely.", "The conductivity is a mean over directions, for the perfect lattice as it is at 0 K, whether or not that survives to this temperature.", "The force constants were fitted to the forces in 70 randomly displaced supercells, with Born charges found by perturbation theory with PBEsol+U, on the crystal as relaxed in that, with a U of 3.5 eV on Fe.", "The forces are those of the antiferromagnetic state that was calculated, at 0 K. Heat that the spins carry is left out, and so is their scattering of phonons. That scattering would lower the lattice's part, above all where the spins are disordered. In our test at 300 K, MnF₂, MnO and MnTe, and NiO and Fe₂O₃ with a U, came out at 0.7 to 1.4 times their measured conductivities, but Cr₂O₃ at 3.4 times.", "The strongest bonds set the cubic forces' share, which says little of a loosely held atom.", "The carriers' medians are weighted by the heat that each mode carries, and that of the free path needn't be the product of the other two. These medians follow whichever modes still carry the heat, so more scattering can raise them.", "Branches are counted from the lowest at each wavevector.", "The phonons' mesh has 105 wavevectors, and a listed mode's share of the heat is that of all its equivalent wavevectors together. The modes nearest Γ also stand for the longer waves that the mesh misses, so their shares, and those of the lowest frequencies, depend on the mesh.", "Tunnelling between branches is in the conductivity, and is left out of the shares of the heat and of the medians.", "An element's sites are numbered in the order in which the structure lists them.", "The heat capacity and the diffusivity too are the vibrations' alone.", "Wavevectors q are in the reciprocal axes of the conventional cell.", "The remaining notes are on the crystal's structure and ground state.", "In our tests on oxides, the gap in r²SCAN with a U missed measured ones by 0.5 eV on average, and was about as often too wide as too narrow.", "r²SCAN+U can choose the wrong magnetic order, or give one to a crystal that really has none."], "structure": {"cell": {"a": 5.546, "b": 8.745, "c": 10.975, "beta": 111.3}, "sites": [["K", "4e", 0.2019, 0.007, 0.3605], ["K", "4e", 0.2182, 0.2257, 0.6081], ["Li", "4e", 0.1194, 0.7386, 0.7007], ["Li", "4e", 0.1256, 0.0079, 0.9286], ["Li", "4e", 0.404, 0.5349, 0.2967], ["Fe", "4e", 0.4001, 0.712, 0.563], ["O", "4e", 0.2426, 0.549, 0.6225], ["O", "4e", 0.2418, 0.1763, 0.8553], ["O", "4e", 0.265, 0.6895, 0.3791], ["O", "4e", 0.2803, 0.6063, 0.1154]], "relaxed_in": "r²SCAN+U (U = 2.5 eV on Fe)", "starting_structure": "a calculated one from the Materials Project"}, "values": {"conductivity_W_per_m_K": 2.0, "conductivity_by_axis_W_per_m_K": {"a": 2.2, "b": 1.9, "c": 1.9}, "principal_conductivities_W_per_m_K": [1.9, 1.9, 2.3], "isotopically_pure_conductivity_W_per_m_K": 2.0, "conductivity_in_100_nm_grains_W_per_m_K": 1.7, "conductivity_by_axis_within_one_100_nm_grain_W_per_m_K": {"a": 1.8, "b": 1.5, "c": 1.6}, "frequency_below_which_heat_is_carried_in_100_nm_grains_cm-1": {"50%": 63, "90%": 157}, "percent_of_heat_by_the_lowest_three_branches_in_100_nm_grains": 67, "lattice_thermal_diffusivity_mm2_per_s": 0.77, "isochoric_heat_capacity_MJ_per_m3_K": 2.64, "heat_carriers": {"median_free_path_nm": 19, "median_speed_km_per_s": 3.2, "median_lifetime_ps": 5.4, "percent_of_heat_capacity_that_carries_half_the_heat": 0.4}, "frequency_below_which_heat_is_carried_cm-1": {"50%": 57, "90%": 137}, "percent_of_heat_by_frequency_cm-1": {"0 to 50": 47, "50 to 75": 28, "75 to 100": 10, "100 to 125": 3, "125 to 150": 4, "150 to 175": 2, "175 to 200": 1, "200 to 225": 1, "225 to 250": 0, "over 250": 5}, "percent_of_heat_by_branch": {"1": 28, "2": 31, "3": 15, "4": 5, "5": 3, "6": 1, "7 to 120": 17}, "modes_that_carry_the_most_heat": [{"branch": 2, "at": "q = (0, 1/5, 0)", "equivalent_wavevectors": 2, "frequency_cm-1": 28, "speed_km_per_s": 3.5, "lifetime_ps": 39, "percent_of_heat": 7.4}, {"branch": 1, "at": "q = (1/7, 0, 0)", "equivalent_wavevectors": 2, "frequency_cm-1": 32, "speed_km_per_s": 3.3, "lifetime_ps": 24, "percent_of_heat": 5.1}, {"branch": 1, "at": "q = (0, 0, 1/3)", "equivalent_wavevectors": 2, "frequency_cm-1": 37, "speed_km_per_s": 3.2, "lifetime_ps": 19, "percent_of_heat": 4.5}, {"branch": 2, "at": "q = (1/7, 0, 0)", "equivalent_wavevectors": 2, "frequency_cm-1": 33, "speed_km_per_s": 3.5, "lifetime_ps": 19, "percent_of_heat": 4.5}, {"branch": 2, "at": "q = (0, 0, 1/3)", "equivalent_wavevectors": 2, "frequency_cm-1": 37, "speed_km_per_s": 3.3, "lifetime_ps": 15, "percent_of_heat": 3.8}, {"branch": 3, "at": "q = (1/7, 0, 0)", "equivalent_wavevectors": 2, "frequency_cm-1": 58, "speed_km_per_s": 5.8, "lifetime_ps": 5.5, "percent_of_heat": 3.5}, {"branch": 3, "at": "q = (1/7, 0, −1/3)", "equivalent_wavevectors": 2, "frequency_cm-1": 72, "speed_km_per_s": 5.4, "lifetime_ps": 5.1, "percent_of_heat": 3.3}, {"branch": 3, "at": "q = (1/7, 1/5, 0)", "equivalent_wavevectors": 4, "frequency_cm-1": 71, "speed_km_per_s": 5.0, "lifetime_ps": 4.0, "percent_of_heat": 3.1}], "heat_capacity_weighted_anharmonic_linewidth_percent_of_frequency": 3.7, "cubic_forces_at_classical_thermal_displacements_percent_of_harmonic": 22, "four_phonon_percent_of_heat_carrying_phonons_scattering": 11, "tunnelling_percent_of_conductivity": 25}, "ground_state": {"method": "r²SCAN+U", "program": "dft", "energy_above_hull_meV_per_atom": 0, "magnetic_order": "antiferromagnetic"}, "notes_on_the_results": {"notes": ["The direction of the lowest principal value lies along b.", "The conductivity would be 10% higher without four-phonon scattering, and unchanged in the relaxation-time approximation.", "Our own correction for the longest sound waves, which phono3py's mesh samples poorly, gives 18% of the conductivity.", "The grains' walls are taken to scatter every phonon. The conductivity in grains includes 0.51 W/(m K) of tunnelling, which was calculated again with the walls' scattering added to the modes' widths. The values by axis within one grain include tunnelling.", "Tunnelling isn't calculated again for the mean values without four-phonon scattering and with one isotope of each element, but is held at 0.51 W/(m K).", "By the fitted force constants, the lowest optical mode at Γ is 79 cm⁻¹, moving the atoms mostly along a, with 67% of its kinetic energy on K (47% on K1 and 20% on K2), 16% on Fe and 14% on O; and the lowest mode of the waves that double the cell, at q = (0, 0, 1/2), is 53 cm⁻¹, moving the atoms mostly along a, with 44% of its kinetic energy on K (24% on K1 and 20% on K2), 25% on O and 23% on Fe. A mode can be low because its atoms are heavy, so these shares needn't show which atom is held most loosely.", "A separate calculation of its harmonic spectrum, by frozen waves, found no imaginary mode at its own wavevectors."]}, "run_times": {"this_property": ["Drawing of randomly displaced supercells: 4 s on 4 vCPUs (AMD EPYC).", "r²SCAN+U single point, 74 runs (spin-polarised): from 19 s (120 atoms, 2 k-points) to 2.5 min (200 atoms, 4 k-points) on 16 vCPUs, summing to 81 min.", "PBEsol+U single point, 2 runs (40 atoms, spin-polarised): 13 s (24 k-points) and 47 s (84 k-points) on 16 vCPUs (AMD EPYC).", "PBEsol+U relaxation (40 atoms, 24 k-points, spin-polarised, 5 steps): 41 s on 16 vCPUs (Intel Xeon).", "PBEsol+U single point with band energies, 2 runs (40 atoms, 84 k-points, spin-polarised): 37 s (bands at 17 k-points) and 80 s (bands at 74 k-points) on 16 vCPUs (AMD EPYC).", "PBEsol+U DFPT permittivity and Born charges with their ground state (40 atoms, 45 k-points, further k-points of its own for the field's response, spin-polarised): 6.1 min on 16 vCPUs (Intel Xeon).", "phono3py and FourPhonon, phonon Boltzmann transport with three-phonon scattering and randomly sampled four-phonon processes, after a fit of force constants to given forces (40 atoms, 105 three-phonon q-points): 14 min on 16 vCPUs (AMD EPYC).", "Together these used 28 vCPU-hours."]}}